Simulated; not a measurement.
{"property": "adsorption energy", "adsorbate": "SF6", "adsorbate_name": "sulfur hexafluoride", "adsorbate_formula": "F6S", "surface": "bare monoclinic HfO₂(-111)", "series": ["Adsorption of fluorinating gases on bare monoclinic HfO₂(-111), changing the gas", "Adsorption of compounds of S on bare monoclinic HfO₂(-111), changing the ligands", "Adsorption of the compounds MF6 on bare monoclinic HfO₂(-111), changing the central atom M", "Adsorption of SF6 on bare oxides, changing the oxide", "Adsorption of SF6 on monoclinic HfO₂(-111), changing how the surface is ended"], "definition": "The energy of the slab with one adsorbate, less those of the relaxed clean slab and the free adsorbate, so that a negative one means binding. It has no zero-point, thermal or spin–orbit term.", "method": "Plane-wave PAW DFT, with a dipole correction and Gaussian smearing of 0.01 eV, extrapolated to none. r²SCAN+rVV10 relaxed the slabs at a cutoff of 570 eV with the Γ point. rev-vdW-DF2, RPBE-D3, HSE06-D3 and ωB97M-V are self-consistent single points on those structures, at 510 eV (570 for ωB97M-V). D3 is the dftd3 library's, with zero damping for RPBE and Becke–Johnson damping for HSE06. The free adsorbate is in a box, at Γ. The DFT code's cutoffs are the middle of a smooth edge, and its single points have its search for lower electronic states. The slab's runs have no spin, and that with the adsorbate was tested for a magnetic state.", "slab": "The slab was cut from the bulk crystal, with 3 trilayers, of which the lowest is held. Its back is bare and relaxed. Its cell has 72 O and 36 Hf, and one adsorbate on one side, which is 0.76 per nm².", "search": "The learned potential PET-MAD with D3 and another learned potential proposed poses from 240 starts and 48 further moves. DFT took a few steps in 10 trials, and went on to relax 4. The search was for the whole molecule, and didn't look for its reactions, whose products may lie much lower. Starts were put in contact, so a barrier may lie between the gas and a structure here.", "known_errors": "Against 25 measured energies of small molecules on bare MgO, TiO₂ and ZnO, r²SCAN+rVV10 passed our check. It missed them by 0.12 eV on average (20% of their mean), always binding too strongly, and changes between like cases by 0.08 eV (23%). The other methods' errors in the energies were 9% in rev-vdW-DF2, 17% in RPBE-D3, 24% in HSE06-D3 and 19% in ωB97M-V. None of those adsorbates had F or S, so this case counts as unchecked. In 76 adsorptions of molecules on silicon and, less often, its oxide and nitride, mostly weak ones, the mean differences from our values corrected to CCSD(T) were 8% (0.05 eV) for r²SCAN+rVV10, 10% for rev-vdW-DF2, 12% for ωB97M-V, 15% for RPBE-D3 and 17% for HSE06-D3. In 70 random cases, two searches that were at least as thorough as this one differed by over 0.05 eV in five (by up to 1.2 eV, or about 50%), and in a sixth only one of them found a minimum with the molecule whole. So a lower structure is missed in a few per cent or more. In 25 cases, 1.3 to 2 times the area moved the energy by 0.02 eV on average (1%), and 0.19 at most. In 27 cases on nine crystalline faces, a slab half as thick again moved it by 0.01 eV on average (1%) and 0.08 at most, but on rutile TiO₂(110) the thickness moved it by up to 0.3 eV (12%).", "adsorption_energy_eV": {"r²SCAN+rVV10": -0.45, "rev-vdW-DF2": -0.28, "RPBE-D3": -0.21, "HSE06-D3": -0.39, "ωB97M-V": -0.44}, "agreement": "The 5 functionals agree on the sign. They span 0.24 eV, or 53% of r²SCAN+rVV10's value.", "in_r²SCAN+rVV10": {"geometry": {"about": "A bond here is a distance within 0.4 Å of the sum of two covalent radii, or 0.3 Å with H.", "binding": "1 of its F is bonded to 1 Hf of the surface.", "bonds_to_the_surface": {"adsorbate F (which had bonds to 1 S) to surface Hf (which had bonds to 6 O)": {"ang": [2.63], "bond_index_ICOBI": [0.09]}}, "height_of_its_lowest_F_over_the_outermost_O_ang": 1.35, "its_most_changed_bonds_free_and_adsorbed_ang": {"S–F": [[1.574, 1.602], [1.574, 1.595], [1.574, 1.561], [1.574, 1.564]]}, "largest_move_in_the_slab_but_for_H_ang": {"O": 0.1}, "shortest_distance_to_its_periodic_images_ang": 9.8}, "parts_of_the_energy_eV": {"straining_the_slab": 0.02, "straining_the_adsorbate": 0.03, "joining_the_two_in_those_shapes": -0.5}, "rVV10's_term_within_the_whole_eV": -0.29, "bader_charges_e": {"net_on_the_adsorbate's_atoms": -0.03, "at_its_closest_bonds_before_and_after": {"adsorbate F (which had bonds to 1 S)": [-0.69, -0.71], "surface Hf (which had bonds to 6 O)": [2.69, 2.71]}}, "dipole_of_the_free_adsorbate_debye": 0.0, "shift_of_the_vacuum_level_on_adsorption_eV": -0.35, "other_relaxed_structures": [{"binding": "1 of its F is bonded to 1 Hf of the surface.", "closest_bonds": ["adsorbate F (which had bonds to 1 S) to surface Hf (which had bonds to 6 O), 2.54 Å"], "energy_from_the_same_zero_eV": -0.42}, {"binding": "Its F is near enough to the surface's Hf for a long or partial bond.", "closest_bonds": ["adsorbate F (which had bonds to 1 S) to surface Hf (which had bonds to 6 O), 2.79 Å"], "energy_from_the_same_zero_eV": -0.41}], "structure": {"about": "In Å, from the slab's nearest atom, with z along the outward normal.", "cell_ang": [[11.87, 0.0, 0.0], [-4.945, 11.033, 0.0], [0.0, 0.0, 30.0]], "adsorbate": ["S 1.71 -0.44 3.62", "F 2.27 0.98 3.91", "F 0.60 -0.24 4.70", "F 2.68 -1.06 4.69", "F 0.73 0.19 2.52", "F 2.83 -0.64 2.51", "F 1.15 -1.87 3.28"], "nearest_atoms_of_the_slab": ["Hf 0.00 0.00 0.00", "Hf 3.15 -1.22 -0.29", "O 2.01 0.58 -0.08", "O -0.60 2.07 0.60", "O 1.23 -1.75 0.19", "O 5.02 -1.63 0.60", "O -1.19 -1.55 0.71", "O 1.47 -4.29 1.16", "O 2.12 3.03 1.15", "Hf -0.05 -3.43 0.25"]}}, "orbital_levels_from_the_vacuum_eV": {"about": "A thin slab's edges differ from a thick crystal's, and may be those of either face. An empty level within 1.2 eV of the vacuum is left out.", "r²SCAN+rVV10": {"clean_slab_over_the_whole_zone": {"highest_filled": -6.84, "lowest_empty": -2.36}, "free_adsorbate": {"highest_filled": -10.69, "lowest_empty": -2.46}, "clean_slab_on_the_mesh": {"highest_filled": -6.86, "lowest_empty": -2.3}, "with_the_adsorbate_on_the_mesh": {"highest_filled": -6.51, "lowest_empty": -3.11, "shares_of_those_on_the_adsorbate": [0.0, 0.94]}}, "HSE06": {"clean_slab_over_the_whole_zone": {"highest_filled": -7.52, "lowest_empty": -1.91}, "free_adsorbate": {"highest_filled": -12.01, "lowest_empty": -2.0}, "with_the_adsorbate_on_the_mesh": {"highest_filled": -7.2, "lowest_empty": -2.58, "shares_of_those_on_the_adsorbate": [0.0, 0.93]}}}, "runs_below": "They are those on the slab with its adsorbate, and any that ran out of memory. The references' had like inputs, and are left out with their warnings. The first steps were stopped after six on purpose, which the DFT code can call a failure.", "run_times": ["relaxations with a learned potential, and not DFT (115 atoms): 21 s on one shared H100.", "search for poses with the learned potential PET-MAD-S 1.6.0 and D3 (115 atoms): 2,605 s on 16 vCPUs (AMD EPYC).", "r²SCAN+rVV10 first steps from several poses in the DFT code, 3 runs (115 atoms): 415 to 865 s each on 8 vCPUs (AMD EPYC, Intel Xeon).", "r²SCAN+rVV10 relaxation, 3 runs (115 atoms): 38 to 60 s each on 8 vCPUs (AMD EPYC).", "r²SCAN+rVV10 single point, 3 runs (115 atoms): 218 to 379 s each on 8 vCPUs (AMD EPYC).", "rev-vdW-DF2 and RPBE single points (115 atoms): 74 s on 8 vCPUs (AMD EPYC).", "HSE06 single point (115 atoms): 21 s on one H200.", "ωB97M-V single point (115 atoms): 33 s on one H200."]}